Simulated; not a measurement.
{"formula": "Ru2Pt3", "space_group": "R-3m", "property": "surface energy and work function", "of": {"face": "(1 0 -1 1)", "termination": "half a plane of Pt, with Ru at 0.46 Å, Pt at 0.95 Å and Pt at 1.40 Å beneath it as cut"}, "method": {"name": "r²SCAN on a slab", "program": "dft", "known_error": "In our r²SCAN tests, work functions were 0.2 eV too low on average and up to 0.7 (37 faces of 16 crystals), and five elements' mean surface energies within 21% of measurement; compounds' are untested."}, "notes": ["The surface stress is rough: in our test on one face of a metal, it went from 0.8 to 1.9 N/m with the mesh and the thickness.", "The cut leaves half of one plane on each side, and a face that ends in a whole plane can have very different values.", "The cut breaks 29.0 Pt–Pt (2.72 to 2.86 Å), 19.3 Ru–Ru (2.58 to 2.72 Å) and 6.4 Ru–Pt (2.76 Å) bonds per nm², for the two new faces together.", "The slab is bare and stoichiometric. A learned potential (PET-OMat) chose its cut and starting positions, from which r²SCAN relaxed it. A reconstruction may have been missed, and no other thickness was tried.", "The values leave out spin–orbit coupling."], "values": {"surface_energy_J_per_m2": 2.48, "work_function_eV": 5.11, "tensile_surface_stress_averaged_over_directions_N_per_m": 3.4, "outer_atoms_move_out_from_slab_middle_A": {"Pt": -0.19}}, "structure": {"cell": {"a": 2.724, "c": 34.09}, "sites": [["Ru", "6c", 0, 0, 0.1966], ["Pt", "3a", 0, 0, 0], ["Pt", "6c", 0, 0, 0.4034]], "relaxed_in": "r²SCAN", "starting_structure": "a calculated one from the Alexandria database", "slab": {"atoms": 60, "thickness_A": 14.1, "surface_cell": {"a": 2.72, "b": 22.78, "gamma": 90.0}}}, "ground_state": {"method": "r²SCAN", "program": "dft", "energy_above_hull_meV_per_atom": 18, "magnetic_order": "none"}, "notes_on_the_results": {"notes": ["Another cut of this face gives 2.44 J/m²."]}, "run_times": {"this_property": ["The learned potential PET-OMat, first guess at the structure, which DFT may not use (5 atoms): 10 s on 4 vCPUs (Intel Xeon).", "The learned potential PET-OMat, screening and relaxations of candidate slabs, 3 runs (at most 112 atoms): from 35 s (1 face) to 77 s (14 faces) on 16 vCPUs, summing to 2.6 min.", "r²SCAN relaxation in a fixed cell (5 atoms, 196 k-points, cell with vacuum, 4 steps): 19 s on 4 vCPUs (AMD EPYC).", "r²SCAN single point, 2 runs (5 atoms): 9 s (400 k-points, cell with vacuum) and 40 s (2,400 k-points) on 4 vCPUs.", "r²SCAN relaxation in a fixed cell, 3 runs (cell with vacuum): from 1.8 min (30 atoms, 56 k-points, 6 steps) to 3.8 min (60 atoms, 28 k-points, 6 steps) on 16 vCPUs (Intel Xeon), summing to 7.9 min.", "r²SCAN single point, 4 runs: from 75 s (10 atoms, 1,680 k-points) to 2.8 min (60 atoms, 60 k-points, cell with vacuum) on 16 vCPUs (Intel Xeon), summing to 7.5 min.", "r²SCAN single point, 2 runs (5 atoms, 2,800 k-points): 2.0 to 2.1 min each on 4 vCPUs (Intel Xeon).", "Together these used 5.2 vCPU-hours.", "These runs were for 4 cuts of its faces together."]}}